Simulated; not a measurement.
{"property": "binding energies and charge levels of a defect pair", "host": "zinc-blende GaP", "formula": "GaP", "space_group": "F-43m", "defect": "Mg on a site of Ga next to Si on a site of Ga", "symbol": "Mg_Ga–Si_Ga", "method": "The defects' values and the gaps are calculated by DFT, and not measured. The main ones are the hybrid HSE06's, with r²SCAN's beside them where those were obtained. The program is the DFT code, a plane-wave PAW code, at 420 eV, with one mean-value k-point in each supercell. In every functional the cell is held at r²SCAN's lattice, and the host's sites and the distances between them are r²SCAN's. At each charge r²SCAN relaxed many starts in the small cell (sites, bonds made or broken, spins and random moves), and the best of those in the main cell. HSE06 then relaxed the best few at the charges that might be stable, with further starts where a carrier might settle on one atom. In the main cell the lowest states' energies add r²SCAN's change from that k-point to a 2×2×2 mesh. Charged cells have Kumagai and Oba's correction (Phys. Rev. B 89, 195205), by our own code, with the static permittivity. Band edges are the perfect crystal's in the same functional, a hybrid's from a coarse mesh plus r²SCAN's change to a fine one, and they aren't shifted to the measured gap. As a check of the size, r²SCAN's lowest structures were relaxed again in the large cell. There is no spin–orbit coupling, dispersion term or vibrational energy. Each run's spin is collinear and fixed. Open shells with no net spin were tried only on dangling bonds in a covalent crystal, or where some moments had turned over by themselves. Holes on separate anions were mostly tried only with parallel spins, so their net spin is undecided.", "known_error": "Against 60 measured levels of pairs, most of them in Si and none a deep one in an oxide, this method's HSE06 missed by 0.09 eV on average and by at most 0.42, so close levels or spins may be in the wrong order, and 14 of the 60 came out metastable or at or beyond a band's edge. Against 18 measured binding energies HSE06 missed by 0.21 eV on average and by at most 0.74, nearly always binding too strongly. Other functionals' values weren't checked against measurements. Levels in wide-gap oxides and nitrides are probably less sure, since they move with the share of exact exchange. The large cell moved about 95% of r²SCAN's levels and bindings by 0.09 eV or less, though it tends to move a layered host's further. Searching 61 defects again, with three times the random moves, found a lower state in HSE06 for 5 of them, by 0.2 to 0.5 eV, and at 7 of 183 stable charges.", "definitions": "The two parts are nearest neighbours of their kinds of site, and an interstitial lies beside its partner or on an atom beside it. A binding energy is the separate parts' energy less the pair's, so it's positive where they attract. At a fixed charge the parts share it in the cheapest way that their counted states allow, which may leave a hole (h⁺) or an electron (e⁻) to the crystal. At a given Fermi level each has its own stable charge, and electrons come and go at that level. A neutral defect is the lowest of its neutral state and its charged ones with their carriers given to the crystal, at the band's edge or self-trapped. Each charge has the lowest sites, shape and spin that were found for it, so a level may join states on unlike sites. Levels are thermodynamic. Stable charges, structures and unlabelled values are HSE06's. A level at or just beyond an edge is of a localised state, and may lie inside the real gap, above all where HSE06's is too narrow. Another functional's values are for the same charges, from its own valence band, and may lie outside its own gap. They're left out where no such state was obtained in it, or its lowest isn't counted. A state isn't counted if a carrier has over 30% of its weight spread on the far half of the atoms, so shallow, hydrogen-like levels are missing, and such a donor or acceptor shows as charged across the gap. Nor is one in which the host breaks down at an extreme charge, by joining its anions with more holes than the parts bring or by further atoms leaving their sites, though most that have a milder charge's shape do count, as do most pairs with v_O at +2. Such states weren't searched in full. A state's energy is its cell's less the perfect cell's, with its electrons exchanged at the valence band's top and no reservoir for its atoms. Its nearest atoms are in Å from its middle. An atom's moment is the spin in its share of the cell, which can be a neighbour's dangling bond's. A small v is a vacancy.", "notes_with_values_in_HSE06_unless_they_name_another_method": [], "band_gap_eV": {"HSE06": 2.24, "r2SCAN": 1.84}, "binding_energies": {"at_fixed_charge": [{"reaction": "Mg_Ga(-1) + Si_Ga(+1) → Mg_Ga–Si_Ga(0)", "binding_eV": {"HSE06": 0.38, "r2SCAN": 0.38, "r2SCAN_in_the_large_cell": 0.37}}], "by_fermi_level_in_HSE06": [{"fermi_level": "the valence band's top", "reaction": "Mg_Ga(-1) + Si_Ga(+1) → Mg_Ga–Si_Ga(0)", "binding_eV": {"HSE06": 0.38}}, {"fermi_level": "mid-gap", "reaction": "Mg_Ga(-1) + Si_Ga(+1) → Mg_Ga–Si_Ga(0)", "binding_eV": {"HSE06": 0.38}}, {"fermi_level": "the conduction band's bottom", "reaction": "Mg_Ga(-1) + Si_Ga(+1) → Mg_Ga–Si_Ga(0)", "binding_eV": {"HSE06": 0.38}}], "between_neutral_defects_in_HSE06": {"binding_eV": {"HSE06": 2.62}, "with_their_carriers_in_the_crystal": ["Mg_Ga(-1)", "Si_Ga(+1)"]}, "further_apart_in_r2SCAN": {"charge": 0, "about": "Some pairings beyond nearest neighbours, on the nearest pair's kinds of site, each relaxed once at its spin, with no search. A negative energy means that it's bound more strongly.", "pairings": [{"sites_apart_Å": 5.45, "energy_above_the_nearest_pair_eV": {"r2SCAN": 0.14}}]}}, "stable_charges_in_HSE06": [0], "charge_transition_levels": [], "parts_alone": {"Mg_Ga": {"stable_charges_in_HSE06": [-1], "charge_transition_levels": []}, "Si_Ga": {"stable_charges_in_HSE06": [1], "charge_transition_levels": []}}, "states": [{"method": "HSE06, with r²SCAN's change to the finer mesh in its energy", "charge": 0, "stable_for_fermi_levels_eV": [0.0, 2.24], "net_spin_μB": 0, "structure": "One Mg lies on a 4-fold site of Ga, with 4 P at 2.45 to 2.50 Å. One Si lies on a 4-fold site of Ga, with 4 P at 2.24 to 2.29 Å. Those two atoms are 3.88 Å apart.", "energy_eV": {"HSE06": 5007.213}, "of_which_Kumagai_Oba_correction_eV": 0, "nearest_atoms": ["Mg 0.02 -1.37 1.37", "Si -0.02 1.37 -1.37", "P -1.36 0.10 -0.10", "P -1.31 2.70 -2.70", "P 1.32 0.04 -2.66", "P 1.32 2.66 -0.04", "P 1.42 -2.80 -0.04", "P 1.42 0.04 2.80", "P -1.41 -2.78 2.78"]}], "search": {"charges_tried": [-2, -1, 0, 1, 2], "r2SCAN_relaxations_in_the_small_cell": 201, "r2SCAN_relaxations_in_the_main_cell": 10, "HSE06_relaxations": 2}, "host_crystal": {"lattice": "relaxed in r²SCAN", "primitive_cell_Å": ["2.7255 -2.7255 0.0000", "-2.7255 0.0000 -2.7255", "2.7255 2.7255 0.0000"], "atoms_Å": ["Ga 0.0000 0.0000 0.0000", "P 1.3628 -1.3628 -1.3627"], "static_permittivity_in_r2SCAN_xx_yy_zz": [11.4, 11.4, 11.4], "supercells": {"small": {"atoms": 64, "nearest_image_Å": 10.9}, "main": {"atoms": 216, "nearest_image_Å": 16.4, "matrix": [[-3, -6, -3], [-3, 0, 3], [-3, 0, -3]], "k_point": [0.23, -0.23, -0.25]}, "large": {"atoms": 512, "nearest_image_Å": 21.8}}}, "run_times": ["search of many r²SCAN relaxations, four at a time, in the small cell, 9 runs (64 atoms): 547 to 1,744 s each on 16 vCPUs (AMD EPYC, Intel Xeon).", "r²SCAN relaxation, in the main cell, 12 runs: 4 to 12 s each on one H100.", "HSE06 band edges, in the primitive cell (2 atoms): 6 s on 32 vCPUs (AMD EPYC).", "r²SCAN band edges, in the primitive cell, 2 runs (2 atoms): 5 to 24 s each on 32 vCPUs (AMD EPYC).", "HSE06 relaxation, in the main cell, 3 runs: 10 to 28 s each on one H100.", "r²SCAN single point, in the main cell on 2×2×2 k-points, 9 runs: 7 to 13 s each on one H100.", "r²SCAN single point, in the main cell, 2 runs: 4 to 6 s each on one H100.", "r²SCAN relaxation, in the large cell, 3 runs: 11 to 29 s each on one H100."]}